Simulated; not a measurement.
{"material": "Cr(110) on BeAl₂O₄(100) (olivine structure)", "family": "metal films on oxides and halides", "design": {"metal": "Cr(110)", "substrate": "BeAl2O4(100)"}, "interface": "Cr(110) on BeAl₂O₄(100) (olivine structure)", "metal_structure": "bcc", "model": "A clean film on a clean face, at 0 K. It is strained to a common cell with at least six of its atoms to a layer, and never to a smaller one or a multiple of that, even where the two lattices match, so it usually meets the face at many different sites. The work of adhesion is the work to part them, or twice the metal's surface energy if that is less. The contact angle follows from it by the Young–Dupré equation.", "method": "r²SCAN+rVV10 with PAW at 450 eV, in our DFT code. The learned potential PET-MAD searched for the face's reconstruction and the film's placing, and DFT relaxed the lowest that it found, with the ceramic's lower half held and the film's outer layers rigid. There is no dipole correction. Each material's crystal and surface energy, and an insulator's band edges, were calculated once beforehand, and aren't among this design's timed runs.", "check_against_measurements": {"summary": "The work of adhesion was compared with published wetting, mostly read at second hand (Harding 1970, Ogino 1973, Li 1992, Gladkikh 2015, and others). Nearly all is of liquid drops, whose works were divided by 0.78, the median ratio of the liquids' measured tensions to the calculated surface energies. On 46 pairs, changes were 0.73 J/m² off, against 0.84 for predicting none, but changes of substrate alone were no better than predicting none, and Fe, Co and Ni on silica came out about 1 J/m² too low. So the least change is supported only for a change of metal. A single contact angle, fitted to all pairs, does better, at 0.60. Pairs that reacted in the laboratory were left out, though some are allowed here, such as Ti on MgO. The angle was not scored, and the height and the barrier are unchecked. Three pairs that were found later, on Y₂O₃ and BaTiO₃, were missed by 0.4 to 0.6 J/m², and leave those figures nearly as they are. Only 16 of the listed crystals were compared, so the rest are unchecked, as are films of Sb, Bi and compounds.", "properties": {"work of adhesion": {"bar": "missed, with an error in a change of 0.73 J/m² where at most 0.45 was allowed, and 73% of signs right where 80% were needed", "least_change_taken_as_resolved": "0.8 J/m²"}}, "failed": {"a work of adhesion's change between two substrates": "an error in a change of 0.68 J/m², against a bar of 0.45 and 0.60 for predicting no change"}}, "warnings": ["This method makes chromium far too magnetic, with 2.4 to 2.8 μB inside test films and a lattice constant of 2.945 Å in our DFT code, and 2.7 μB and 2.950 Å for the crystal in VASP, against a measured 0.62 μB and 2.884 Å (as quoted by Harris-Lee et al. 2021, arXiv:2103.02532). Held nonmagnetic, in cells of other strains, its surface energy was a quarter higher, and its work to part about 0.1 J/m² higher on three oxides and 1.0 higher on one nitride. So its values needn't be real chromium's.", "The pair was screened for reactions by a potential with no spin, which can miss this metal's."], "work_of_adhesion_J_per_m2": 1.85, "work_to_part_J_per_m2": 1.85, "work_to_part_before_sides_relax_J_per_m2": 2.86, "work_to_part_by_PET_MAD_J_per_m2": 1.66, "given_back_as_sides_relax_J_per_m2": {"film": 0.27, "ceramic": 0.73}, "contact_angle_degrees": 114, "metal_surface_energy_J_per_m2": 3.13, "ceramic_surface_energy_mean_of_both_faces_J_per_m2": 2.44, "first_layer_above_highest_ceramic_atom_angstrom": 1.67, "first_layer_to_nearest_ceramic_atom": {"Cr–Al": {"least_angstrom": 2.42, "mean_angstrom": 2.82, "film_atoms": 16, "film_atoms_near_the_least": 8, "near_means_within_angstrom": 0.35}, "Cr–O": {"least_angstrom": 2.14, "mean_angstrom": 2.64, "film_atoms": 16, "film_atoms_near_the_least": 8, "near_means_within_angstrom": 0.35}, "Cr–Be": {"least_angstrom": 2.75, "mean_angstrom": 3.53, "film_atoms": 16, "film_atoms_near_the_least": 3, "near_means_within_angstrom": 0.35}}, "in_the_top_angstrom_of_a_cell_of_the_bare_face": "4 O, 1 Al and 1 Be", "area_angstrom2": 96.5, "film_principal_strains": [0.0154, -0.0315], "angle_as_laid_between_film_shortest_in_plane_bond_and_face_shortest_repeat_degrees": 15.4, "k_mesh": [3, 3, 1], "electron_barrier_with_HSE06_edges_eV": 4.32, "ceramic_HSE06_gap_on_its_mesh_eV": 8.39, "barrier_range_over_the_middle_atoms_eV": 0.7, "barrier_definition": "The bulk's HSE06 conduction edge, lined up on the electrostatic potential at the slab's middle atoms, less the slab's r²SCAN+rVV10 Fermi level. The range is the span of those atoms' line-ups. That span is between single sites of a thin, relaxed slab, and isn't the mean's error. In 173 test designs the innermost atoms alone moved the mean by at most about 0.25 eV.", "bulk_HSE06_and_r2SCAN_edges_seconds_on_16_CPUs": 66, "crystals": ["BeAl₂O₄ is indexed in Pnma, with a = 9.386 Å, b = 5.464 Å, c = 4.415 Å, as DFT relaxed it. It started from the Crystallography Open Database's entry 9005861, which PET-MAD relaxed first."], "structure_relaxed_by_PET_MAD": {"cell_angstrom": [[0.0, -8.831, 0.0], [10.928, -4.415, 0.0], [0.0, 0.0, 27.096]], "elements": ["Al", "Al", "Al", "Al", "O", "O", "O", "O", "O", "O", "O", "O", "Be", "Be", "Be", "Be", "O", "O", "O", "O", "O", "O", "O", "O", "Al", "Al", "Al", "Al", "Al", "Al", "Al", "Al", "O", "O", "O", "O", "O", "O", "O", "O", "Be", "Be", "Be", "Be", "O", "O", "O", "O", "O", "O", "O", "O", "Al", "Al", "Al", "Al", "Al", "Al", "Al", "Al", "O", "O", "O", "O", "O", "O", "O", "O", "Be", "Be", "Be", "Be", "O", "O", "O", "O", "O", "O", "O", "O", "Al", "Al", "Al", "Al", "Al", "Al", "Al", "Al", "O", "O", "O", "O", "O", "O", "O", "O", "Be", "Be", "Be", "Be", "O", "O", "O", "O", "O", "O", "O", "O", "Al", "Al", "Al", "Al", "Cr", "Cr", "Cr", "Cr", "Cr", "Cr", "Cr", "Cr", "Cr", "Cr", "Cr", "Cr", "Cr", "Cr", "Cr", "Cr", "Cr", "Cr", "Cr", "Cr", "Cr", "Cr", "Cr", "Cr", "Cr", "Cr", "Cr", "Cr", "Cr", "Cr", "Cr", "Cr", "Cr", "Cr", "Cr", "Cr", "Cr", "Cr", "Cr", "Cr", "Cr", "Cr", "Cr", "Cr", "Cr", "Cr", "Cr", "Cr", "Cr", "Cr", "Cr", "Cr", "Cr", "Cr", "Cr", "Cr", "Cr", "Cr", "Cr", "Cr", "Cr", "Cr", "Cr", "Cr"], "positions_angstrom": [[1.364, -4.686, 5.519], [1.364, -9.101, 5.519], [6.828, -4.686, 5.519], [6.828, -9.101, 5.519], [5.38, -5.501, 5.5], [5.38, -9.916, 5.5], [10.844, -5.501, 5.5], [10.844, -9.916, 5.5], [2.813, -5.5, 5.5], [2.813, -9.916, 5.5], [8.277, -5.5, 5.5], [8.277, -9.916, 5.5], [4.097, -4.747, 6.069], [4.097, -9.162, 6.069], [9.56, -4.747, 6.069], [9.56, -9.162, 6.069], [4.097, -7.661, 6.333], [4.097, -3.246, 6.333], [9.561, -7.661, 6.333], [9.561, -12.077, 6.333], [1.365, -7.681, 6.449], [1.365, -3.266, 6.449], [6.829, -7.681, 6.449], [6.829, -3.266, 6.449], [5.394, -6.652, 7.04], [5.394, -2.237, 7.04], [10.858, -6.652, 7.04], [10.858, -11.068, 7.04], [2.8, -6.652, 7.04], [2.8, -2.237, 7.04], [8.264, -6.652, 7.04], [8.264, -11.068, 7.04], [4.097, -5.509, 7.7], [4.097, -9.924, 7.7], [9.561, -5.509, 7.7], [9.561, -9.924, 7.7], [1.365, -5.653, 7.851], [1.365, -1.238, 7.851], [6.829, -5.653, 7.851], [6.829, -10.069, 7.851], [1.365, -8.529, 8.078], [1.365, -4.114, 8.078], [6.829, -8.529, 8.078], [6.829, -4.114, 8.078], [0.095, -7.742, 8.639], [0.095, -3.327, 8.639], [5.559, -7.742, 8.639], [5.559, -3.327, 8.639], [2.635, -7.742, 8.64], [2.635, -3.327, 8.64], [8.099, -7.742, 8.64], [8.099, -3.327, 8.64], [4.098, -8.807, 9.202], [4.098, -4.392, 9.202], [9.562, -8.807, 9.202], [9.562, -4.392, 9.202], [1.362, -6.592, 9.642], [1.366, -2.168, 9.627], [6.83, -6.572, 9.641], [6.856, -11.028, 9.63], [5.406, -5.526, 10.205], [5.378, -9.988, 10.17], [10.845, -5.532, 10.22], [10.823, -9.945, 10.202], [2.832, -5.549, 10.197], [2.824, -9.941, 10.218], [8.281, -5.535, 10.214], [8.248, -9.929, 10.24], [4.128, -6.319, 10.824], [4.07, -1.928, 10.808], [9.566, -6.316, 10.839], [9.547, -10.723, 10.836], [4.137, -7.884, 10.984], [4.117, -3.464, 10.931], [9.537, -7.864, 10.979], [9.562, -12.284, 10.97], [1.374, -7.695, 11.188], [1.368, -3.26, 11.146], [6.762, -7.654, 11.325], [6.869, -3.23, 11.227], [5.522, -8.954, 11.642], [5.531, -4.397, 11.797], [0.046, -4.404, 11.778], [0.057, -0.025, 11.808], [2.712, -8.822, 11.825], [2.692, -4.431, 11.753], [8.146, -8.816, 11.853], [8.18, -4.419, 11.782], [4.136, -5.505, 12.292], [4.128, -9.912, 12.358], [9.565, -5.518, 12.351], [9.556, -9.896, 12.344], [1.351, -5.415, 12.498], [1.411, -0.982, 12.595], [6.872, -5.36, 12.565], [6.78, -9.771, 12.632], [1.349, -6.925, 12.727], [1.419, -2.517, 12.697], [6.829, -6.846, 12.864], [6.843, -11.317, 12.826], [0.032, -7.696, 13.358], [0.115, -3.218, 13.347], [5.566, -7.181, 14.063], [5.537, -3.254, 13.376], [2.686, -7.594, 13.371], [2.725, -3.319, 13.279], [8.15, -7.673, 13.464], [8.158, -3.168, 13.528], [3.936, -6.424, 13.723], [4.081, -2.27, 13.671], [9.601, -6.642, 13.705], [9.638, -11.004, 13.672], [13.963, -17.854, 15.568], [12.661, -13.93, 15.638], [11.199, -18.869, 15.689], [18.156, -20.507, 15.469], [16.599, -16.696, 15.51], [15.522, -21.697, 15.626], [20.835, -19.29, 15.989], [19.248, -24.516, 15.664], [13.322, -20.23, 15.611], [11.64, -16.463, 15.438], [10.766, -12.656, 15.518], [17.401, -23.12, 15.678], [16.08, -19.095, 15.717], [14.702, -15.159, 16.026], [20.003, -22.011, 15.629], [18.812, -18.022, 15.518], [14.668, -19.72, 17.542], [13.228, -15.89, 17.587], [11.962, -20.823, 17.512], [18.777, -22.467, 17.501], [17.399, -18.592, 17.517], [16.111, -14.744, 17.623], [10.53, -16.972, 17.519], [20.114, -17.448, 17.575], [12.613, -18.311, 17.504], [11.337, -14.439, 17.617], [20.82, -23.893, 17.524], [16.7, -21.114, 17.507], [15.312, -17.26, 17.566], [13.974, -22.122, 17.591], [19.378, -20.01, 17.573], [18.063, -16.17, 17.554], [13.976, -17.784, 19.513], [12.61, -13.92, 19.513], [11.244, -18.887, 19.513], [18.074, -20.543, 19.513], [16.708, -16.68, 19.513], [15.342, -21.647, 19.513], [20.806, -19.439, 19.513], [19.44, -24.407, 19.513], [13.293, -20.267, 19.513], [11.927, -16.404, 19.513], [10.561, -12.54, 19.513], [17.391, -23.027, 19.513], [16.025, -19.163, 19.513], [14.659, -15.3, 19.513], [20.123, -21.923, 19.513], [18.757, -18.06, 19.513], [14.659, -19.715, 21.595], [13.293, -15.852, 21.595], [11.927, -20.819, 21.595], [18.757, -22.475, 21.595], [17.391, -18.612, 21.595], [16.025, -14.748, 21.595], [10.561, -16.956, 21.595], [20.123, -17.508, 21.595], [12.61, -18.336, 21.596], [11.244, -14.472, 21.596], [20.806, -23.855, 21.596], [16.708, -21.095, 21.596], [15.342, -17.232, 21.596], [13.976, -22.199, 21.596], [19.44, -19.991, 21.596], [18.074, -16.128, 21.596]]}, "structure_relaxed_by_DFT": {"cell_angstrom": [[0.0, -8.831, 0.0], [10.928, -4.415, 0.0], [0.0, 0.0, 27.096]], "elements": ["Al", "Al", "Al", "Al", "O", "O", "O", "O", "O", "O", "O", "O", "Be", "Be", "Be", "Be", "O", "O", "O", "O", "O", "O", "O", "O", "Al", "Al", "Al", "Al", "Al", "Al", "Al", "Al", "O", "O", "O", "O", "O", "O", "O", "O", "Be", "Be", "Be", "Be", "O", "O", "O", "O", "O", "O", "O", "O", "Al", "Al", "Al", "Al", "Al", "Al", "Al", "Al", "O", "O", "O", "O", "O", "O", "O", "O", "Be", "Be", "Be", "Be", "O", "O", "O", "O", "O", "O", "O", "O", "Al", "Al", "Al", "Al", "Al", "Al", "Al", "Al", "O", "O", "O", "O", "O", "O", "O", "O", "Be", "Be", "Be", "Be", "O", "O", "O", "O", "O", "O", "O", "O", "Al", "Al", "Al", "Al", "Cr", "Cr", "Cr", "Cr", "Cr", "Cr", "Cr", "Cr", "Cr", "Cr", "Cr", "Cr", "Cr", "Cr", "Cr", "Cr", "Cr", "Cr", "Cr", "Cr", "Cr", "Cr", "Cr", "Cr", "Cr", "Cr", "Cr", "Cr", "Cr", "Cr", "Cr", "Cr", "Cr", "Cr", "Cr", "Cr", "Cr", "Cr", "Cr", "Cr", "Cr", "Cr", "Cr", "Cr", "Cr", "Cr", "Cr", "Cr", "Cr", "Cr", "Cr", "Cr", "Cr", "Cr", "Cr", "Cr", "Cr", "Cr", "Cr", "Cr", "Cr", "Cr", "Cr", "Cr"], "positions_angstrom": [[1.364, -4.686, 5.519], [1.364, -9.101, 5.519], [6.828, -4.686, 5.519], [6.828, -9.101, 5.519], [5.38, -5.501, 5.5], [5.38, -9.916, 5.5], [10.844, -5.501, 5.5], [10.844, -9.916, 5.5], [2.813, -5.5, 5.5], [2.813, -9.916, 5.5], [8.277, -5.5, 5.5], [8.277, -9.916, 5.5], [4.097, -4.747, 6.069], [4.097, -9.162, 6.069], [9.56, -4.747, 6.069], [9.56, -9.162, 6.069], [4.097, -7.661, 6.333], [4.097, -3.246, 6.333], [9.561, -7.661, 6.333], [9.561, -12.077, 6.333], [1.365, -7.681, 6.449], [1.365, -3.266, 6.449], [6.829, -7.681, 6.449], [6.829, -3.266, 6.449], [5.394, -6.652, 7.04], [5.394, -2.237, 7.04], [10.858, -6.652, 7.04], [10.858, -11.068, 7.04], [2.8, -6.652, 7.04], [2.8, -2.237, 7.04], [8.264, -6.652, 7.04], [8.264, -11.068, 7.04], [4.097, -5.509, 7.7], [4.097, -9.924, 7.7], [9.561, -5.509, 7.7], [9.561, -9.924, 7.7], [1.365, -5.653, 7.851], [1.365, -1.238, 7.851], [6.829, -5.653, 7.851], [6.829, -10.069, 7.851], [1.365, -8.529, 8.078], [1.365, -4.114, 8.078], [6.829, -8.529, 8.078], [6.829, -4.114, 8.078], [0.095, -7.742, 8.639], [0.095, -3.327, 8.639], [5.559, -7.742, 8.639], [5.559, -3.327, 8.639], [2.635, -7.742, 8.64], [2.635, -3.327, 8.64], [8.099, -7.742, 8.64], [8.099, -3.327, 8.64], [4.098, -8.807, 9.202], [4.098, -4.392, 9.202], [9.562, -8.807, 9.202], [9.562, -4.392, 9.202], [1.363, -6.594, 9.649], [1.364, -2.168, 9.631], [6.835, -6.572, 9.651], [6.856, -11.026, 9.638], [5.408, -5.523, 10.208], [5.379, -9.983, 10.169], [10.848, -5.532, 10.222], [10.829, -9.948, 10.197], [2.838, -5.548, 10.19], [2.825, -9.941, 10.213], [8.281, -5.529, 10.22], [8.253, -9.93, 10.232], [4.133, -6.318, 10.824], [4.074, -1.925, 10.809], [9.563, -6.312, 10.843], [9.548, -10.723, 10.84], [4.13, -7.881, 10.984], [4.12, -3.462, 10.928], [9.54, -7.863, 10.959], [9.566, -12.284, 10.962], [1.381, -7.7, 11.19], [1.375, -3.265, 11.137], [6.755, -7.651, 11.291], [6.869, -3.229, 11.23], [5.523, -8.948, 11.646], [5.534, -4.394, 11.801], [0.048, -4.409, 11.77], [0.053, -0.024, 11.814], [2.71, -8.831, 11.824], [2.696, -4.431, 11.748], [8.147, -8.805, 11.847], [8.188, -4.403, 11.814], [4.133, -5.504, 12.296], [4.127, -9.914, 12.353], [9.566, -5.513, 12.363], [9.56, -9.893, 12.334], [1.364, -5.425, 12.482], [1.408, -0.992, 12.589], [6.868, -5.356, 12.579], [6.784, -9.769, 12.613], [1.351, -6.935, 12.724], [1.41, -2.526, 12.675], [6.817, -6.855, 12.843], [6.859, -11.308, 12.819], [0.03, -7.708, 13.349], [0.096, -3.231, 13.31], [5.547, -7.242, 14.019], [5.535, -3.24, 13.384], [2.69, -7.622, 13.394], [2.718, -3.319, 13.273], [8.129, -7.665, 13.404], [8.189, -3.144, 13.512], [3.949, -6.452, 13.711], [4.072, -2.264, 13.664], [9.581, -6.673, 13.684], [9.67, -10.973, 13.682], [13.951, -17.876, 15.593], [12.651, -14.148, 15.653], [11.163, -19.054, 15.839], [18.098, -20.701, 15.506], [16.6, -16.841, 15.49], [15.372, -21.864, 15.644], [20.806, -19.552, 16.057], [19.327, -24.606, 15.768], [13.252, -20.398, 15.633], [11.69, -16.579, 15.376], [10.625, -12.743, 15.554], [17.357, -23.222, 15.784], [16.059, -19.285, 15.804], [14.651, -15.422, 16.062], [20.081, -22.123, 15.728], [18.832, -18.211, 15.608], [14.631, -19.854, 17.789], [13.222, -16.027, 17.85], [11.912, -20.976, 17.815], [18.721, -22.619, 17.827], [17.382, -18.747, 17.792], [16.019, -14.891, 17.887], [10.524, -17.117, 17.874], [20.1, -17.626, 17.862], [12.581, -18.471, 17.803], [11.255, -14.598, 17.873], [20.761, -24.026, 17.836], [16.691, -21.231, 17.824], [15.315, -17.407, 17.853], [13.947, -22.308, 17.856], [19.388, -20.145, 17.856], [18.028, -16.308, 17.818], [13.947, -17.929, 19.941], [12.581, -14.065, 19.941], [11.215, -19.032, 19.941], [18.045, -20.688, 19.941], [16.679, -16.825, 19.941], [15.313, -21.792, 19.941], [20.777, -19.584, 19.941], [19.411, -24.552, 19.941], [13.264, -20.412, 19.941], [11.898, -16.549, 19.941], [10.532, -12.685, 19.941], [17.362, -23.172, 19.941], [15.996, -19.308, 19.941], [14.63, -15.445, 19.941], [20.094, -22.068, 19.941], [18.728, -18.205, 19.941], [14.63, -19.86, 22.023], [13.264, -15.997, 22.023], [11.898, -20.964, 22.023], [18.728, -22.62, 22.023], [17.362, -18.756, 22.023], [15.996, -14.893, 22.023], [10.532, -17.101, 22.023], [20.094, -17.653, 22.023], [12.581, -18.48, 22.023], [11.215, -14.617, 22.023], [20.777, -24.0, 22.023], [16.679, -21.24, 22.023], [15.313, -17.377, 22.023], [13.947, -22.344, 22.023], [19.411, -20.136, 22.023], [18.045, -16.273, 22.023]]}, "notes_on_the_results": {"warnings": ["The ceramic's top, from which the height is taken, is at its highest O, and 0.68 Å above the bare face's. Of the atoms in its outer 1 Å, 3 of 16 O have risen by 0.11 to 0.68 Å, 4 of 4 Al have risen by 0.35 to 0.39 Å and 1 of 4 Be has sunk by 0.10 Å. The rest have kept their heights within 0.1 Å."]}, "run_times": ["search of a film's placings with PET-MAD (176 atoms): 361 s on 16 vCPUs (AMD EPYC).", "r²SCAN+rVV10 relaxation of a slab in our DFT code (176 atoms): 885 s on 60 vCPUs (AMD EPYC).", "r²SCAN+rVV10 relaxation of a slab in our DFT code, 5 runs (64 to 112 atoms): 81 to 708 s each on 16 vCPUs (AMD EPYC).", "r²SCAN+rVV10 levels of a slab in our DFT code (176 atoms): 138 s on 60 vCPUs (AMD EPYC)."]}